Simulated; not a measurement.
{"material": "amorphous Ge₂₆Sn₅Se₆₉", "family": "selector and phase-change alloys", "design": {"base": "Se", "second": "Ge", "second_percent": 26, "third": "Sn", "third_percent": 5, "fourth": null, "fourth_percent": 0}, "nominal_atomic_percent": {"Ge": 26.0, "Se": 69.0, "Sn": 5.0}, "method": "One cell of this glass, which learned potentials quenched from the melt and DFT then relaxed. One cell's values scatter about the glass's. The melts were cooled under a load, which was chosen to bring six trial glasses near their measured densities. So fast a quench leaves more disorder than a real glass has, and the composition may really crystallise or unmix. VASP then calculated the cells in r²SCAN+rVV10 at one k-point, without spin. A learned potential proposes how the ions follow a strain or a field, and directions in which it slides are pinned. That can leave one cell's modulus a fifth too high. The moduli are Voigt's averages, an upper bound. Neighbours are counted within 0.4 Å of the sum of their covalent radii but not across four-membered rings, and their means are over the atoms. The mean bond length averages each kind of bond's median. The formation energy is from the elements' crystals and molecules, with no correction. The electrons' responses are plain r²SCAN's. The spectrum is of independent electrons on a finer mesh, with the empty bands raised by HSE06's shift. Tauc's line is fitted where α is 100,000 to 400,000 per cm. The index is at 1550 nm, from that spectrum alone. The index leaves out the defects' absorption, below the Tauc gap or under 0.25 eV in r²SCAN. A nearly gapless cell's index can be a fifth from the others'.", "check_against_measurements": {"summary": "Against measurements on chalcogenide films and glasses, this method's mean error, and its root-mean-square error in a change, were: density 3% low and 4% (32 cases, and 1 with no value); Young's modulus 14% low and 20% (32 cases); index 7% high and 11% (18 cases); dielectric constant κ 4% high and 24% (8 cases, and 2 with no value); Tauc gap 22% low and 29% (27 cases). Over amorphous materials of all sorts, they were 1% high and 2% for 50 bond lengths, and 1% high and 13% for 53 coordination numbers. Between like materials the Tauc gap did no better than predicting no change. There were too few cases to judge dielectric constant κ. No formation energy or thermal conductivity was compared.", "properties": {"density": {"bar": "met", "least_change_taken_as_resolved": "10%"}, "Young's modulus": {"bar": "missed, with an error in a change of 20%, against a bar of 13% and 44% for predicting no change", "least_change_taken_as_resolved": "22%"}, "refractive index": {"bar": "missed, with an error in a change of 11%, against a bar of 3.5% and 22% for predicting no change", "least_change_taken_as_resolved": "13%"}, "mean bond length": {"bar": "missed, with an error in a change of 2.7% among films, against a bar of 2% and 22% for predicting no change", "least_change_taken_as_resolved": "4%"}, "mean coordination number": {"bar": "missed, with an error in a change of 13% (15% among films), against a bar of 10% and 69% for predicting no change", "least_change_taken_as_resolved": "17%"}}, "failed": {"Tauc gap, between like materials": "an error in a change of 29%, against a bar of 9% and 24% for predicting no change"}}, "atoms_in_the_cell": {"Ge": 26, "Se": 69, "Sn": 5}, "density_g_per_cm3": 4.155, "youngs_modulus_gpa": 15.414, "mean_coordination": 2.62, "mean_bond_length_angstrom": 2.406, "formation_energy_ev_per_atom": -0.216, "bulk_modulus_gpa": 11.723, "shear_modulus_gpa": 6.017, "failures": [], "structure_from_the_learned_potential": {"cubic_cell_side_angstrom": 14.628, "positions_angstrom": {"Ge": [[13.624, 10.193, 6.91], [4.526, 6.459, 12.53], [9.791, 2.634, 9.979], [6.075, 3.873, 13.226], [3.804, 11.393, 3.136], [2.445, 4.348, 6.053], [5.259, 14.437, 8.653], [4.603, 1.32, 11.197], [11.705, 4.263, 2.551], [1.919, 7.703, 14.484], [8.38, 3.957, 1.385], [11.719, 12.001, 4.137], [5.931, 13.274, 1.253], [4.347, 1.944, 5.981], [9.372, 6.541, 4.022], [10.877, 13.605, 12.974], [0.765, 6.798, 6.834], [0.404, 4.588, 1.086], [9.729, 6.13, 9.351], [0.756, 1.239, 0.198], [6.176, 1.336, 2.805], [7.074, 8.254, 10.354], [7.729, 7.751, 6.822], [12.555, 0.34, 9.809], [1.141, 0.701, 11.166], [2.89, 11.078, 6.037]], "Se": [[4.253, 0.187, 2.007], [1.504, 6.511, 1.873], [4.44, 13.606, 10.722], [7.39, 6.045, 5.229], [14.484, 8.873, 14.316], [11.245, 5.213, 4.654], [3.423, 9.435, 4.4], [3.763, 10.739, 8.223], [6.235, 3.658, 2.355], [2.076, 3.182, 0.18], [4.012, 8.598, 0.587], [8.527, 4.17, 8.68], [3.604, 13.003, 4.848], [3.339, 0.302, 7.379], [5.402, 8.603, 11.993], [2.152, 6.536, 12.431], [4.452, 3.958, 7.243], [6.189, 1.848, 9.473], [11.051, 1.449, 8.369], [12.083, 14.39, 4.263], [5.637, 12.536, 13.65], [13.538, 5.067, 13.956], [0.368, 4.47, 7.218], [5.326, 1.62, 13.42], [7.331, 9.868, 5.822], [0.853, 0.14, 2.295], [7.793, 0.098, 1.577], [0.257, 10.866, 13.06], [2.47, 6.549, 5.207], [11.169, 3.906, 11.462], [11.759, 12.983, 10.879], [1.701, 7.855, 8.749], [1.108, 13.427, 9.712], [2.307, 10.539, 12.014], [7.657, 10.503, 9.968], [9.97, 7.709, 7.614], [6.091, 11.288, 2.523], [8.412, 3.987, 13.64], [14.069, 14.131, 8.209], [8.868, 7.089, 11.349], [8.545, 1.131, 11.381], [13.96, 3.676, 3.014], [10.064, 2.51, 2.256], [6.442, 1.161, 5.158], [2.282, 11.915, 1.388], [5.479, 4.804, 11.114], [10.146, 1.226, 13.165], [5.081, 5.504, 14.625], [11.55, 11.314, 6.423], [6.101, 7.207, 8.459], [9.038, 12.174, 13.439], [2.614, 2.484, 10.692], [13.439, 7.948, 6.086], [10.915, 8.877, 0.309], [9.559, 11.993, 3.1], [0.599, 11.695, 6.007], [11.934, 5.404, 9.823], [13.726, 1.889, 11.167], [11.551, 5.628, 0.559], [13.318, 10.92, 2.874], [1.584, 14.285, 13.269], [12.416, 12.726, 0.118], [13.669, 10.296, 9.31], [7.044, 13.383, 7.583], [10.004, 8.753, 4.098], [2.637, 2.594, 4.45], [14.274, 8.103, 9.829], [8.823, 6.25, 1.716], [13.02, 1.703, 0.032]], "Sn": [[12.303, 8.331, 2.603], [6.294, 10.954, 7.861], [12.998, 14.608, 1.921], [3.701, 10.927, 14.156], [10.358, 11.215, 0.811]]}}, "structure_relaxed_by_dft": {"cubic_cell_side_angstrom": 14.689, "positions_angstrom": {"Ge": [[13.8, 10.339, 6.882], [4.427, 6.433, 12.58], [9.84, 2.666, 10.084], [6.065, 3.888, 13.298], [3.818, 11.48, 3.066], [2.633, 4.403, 6.073], [5.212, 14.44, 8.683], [4.627, 1.316, 11.252], [11.732, 4.3, 2.507], [1.913, 7.708, 14.678], [8.4, 3.965, 1.359], [11.826, 12.049, 4.132], [5.964, 13.279, 1.195], [4.412, 1.878, 5.983], [9.392, 6.572, 4.012], [10.95, 13.756, 13.101], [0.968, 6.894, 6.891], [0.407, 4.588, 1.11], [9.703, 6.163, 9.44], [0.785, 1.213, 0.201], [6.209, 1.297, 2.763], [6.979, 8.229, 10.366], [7.716, 7.721, 6.831], [12.618, 0.377, 9.916], [1.162, 0.735, 11.224], [2.862, 11.231, 5.973]], "Se": [[4.287, 0.133, 1.969], [1.501, 6.484, 1.994], [4.411, 13.657, 10.782], [7.425, 6.009, 5.23], [14.562, 8.906, 14.554], [11.318, 5.298, 4.598], [3.234, 9.56, 4.312], [3.655, 10.802, 8.181], [6.238, 3.628, 2.294], [2.093, 3.178, 0.221], [4.012, 8.622, 0.661], [8.517, 4.182, 8.809], [3.704, 13.108, 4.785], [3.311, 0.256, 7.361], [5.189, 8.577, 11.875], [2.042, 6.514, 12.618], [4.555, 3.835, 7.333], [6.226, 1.762, 9.506], [11.135, 1.519, 8.469], [12.193, 14.445, 4.311], [5.664, 12.514, 13.659], [13.631, 5.084, 14.024], [0.44, 4.561, 7.001], [5.345, 1.625, 13.483], [7.262, 9.828, 5.822], [0.857, 0.116, 2.311], [7.82, 0.061, 1.515], [0.28, 10.897, 13.233], [2.935, 6.683, 5.547], [11.185, 3.946, 11.589], [11.828, 13.104, 11.009], [1.692, 7.698, 9.006], [1.089, 13.5, 9.8], [2.252, 10.475, 12.099], [7.516, 10.49, 9.981], [9.944, 7.725, 7.674], [6.114, 11.279, 2.474], [8.417, 4.018, 13.674], [14.105, 14.194, 8.303], [8.766, 7.114, 11.42], [8.589, 1.158, 11.486], [13.959, 3.64, 2.99], [10.092, 2.529, 2.243], [6.499, 1.106, 5.118], [2.334, 12.035, 1.292], [5.433, 4.789, 11.175], [10.159, 1.306, 13.29], [5.107, 5.566, 14.683], [11.664, 11.329, 6.408], [6.068, 7.159, 8.451], [9.099, 12.324, 13.559], [2.652, 2.508, 10.734], [13.792, 8.108, 6.0], [10.967, 8.983, 0.261], [9.65, 12.072, 3.133], [0.61, 11.947, 5.997], [11.916, 5.489, 9.966], [13.823, 1.95, 11.234], [11.624, 5.665, 0.517], [13.389, 10.939, 2.845], [1.654, 14.356, 13.311], [12.485, 12.828, 0.16], [13.95, 10.423, 9.276], [6.988, 13.339, 7.628], [9.96, 8.804, 4.066], [2.789, 2.665, 4.424], [14.235, 8.173, 9.818], [8.866, 6.258, 1.703], [13.119, 1.668, 14.674]], "Sn": [[12.283, 8.386, 2.59], [6.193, 10.924, 7.847], [13.058, 0.022, 1.953], [3.724, 10.907, 14.179], [10.433, 11.308, 0.832]]}}, "run_times": ["melt and quench on a learned NEP in LAMMPS, and an anneal on PET-MAD-S 1.6, 6 runs (100 atoms): 785 to 1,139 s each on 4 vCPUs (AMD EPYC, Intel Xeon).", "r²SCAN+rVV10 relaxation in VASP, 6 runs (100 atoms): 643 to 2,071 s each on 16 vCPUs (AMD EPYC, Intel Xeon).", "r²SCAN response to a field in VASP, 4 runs (100 atoms): 976 to 2,341 s each on 16 vCPUs (AMD EPYC, Intel Xeon).", "r²SCAN+rVV10 force constants in VASP, 4 runs (100 atoms): 427 to 822 s each on 16 vCPUs (AMD EPYC, Intel Xeon).", "r²SCAN+rVV10 elastic constants in VASP, 6 runs (100 atoms): 734 to 1,000 s each on 16 vCPUs (AMD EPYC, Intel Xeon).", "HSE06 levels in VASP, 4 runs (100 atoms): 191 to 368 s each on 16 vCPUs (AMD EPYC, Intel Xeon).", "r²SCAN optical spectrum in VASP, 4 runs (100 atoms): 358 to 780 s each on 16 vCPUs (AMD EPYC, Intel Xeon)."]}